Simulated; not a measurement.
{"property": "binding energies and charge levels of a defect pair", "host": "β-Ga₂O₃", "formula": "Ga2O3", "space_group": "C2/m", "defect": "Sn on a site of Ga next to Ti on a site of Ga", "symbol": "Sn_Ga–Ti_Ga", "method": "The defects' values and the gaps are calculated by DFT, and not measured. The main ones are the hybrid HSE06's, with PBE0's and r²SCAN's beside them where those were obtained. The program is the DFT code, a plane-wave PAW code, at 420 eV, with one mean-value k-point in each supercell. In every functional the cell is held at r²SCAN's lattice, and the host's sites and the distances between them are r²SCAN's. At each charge r²SCAN relaxed many starts in the small cell (sites, bonds made or broken, spins and random moves), and the best of those in the main cell. HSE06 then relaxed the best few at the charges that might be stable, with further starts where a carrier might settle on one atom. PBE0, whose gap is wider, relaxed HSE06's lowest states again. Charged cells have Kumagai and Oba's correction (Phys. Rev. B 89, 195205), by our own code, with the static permittivity. Band edges are the perfect crystal's in the same functional, a hybrid's from a coarse mesh plus r²SCAN's change to a fine one, and they aren't shifted to the measured gap. As a check of the size, r²SCAN's lowest structures were relaxed again in the large cell. There is no spin–orbit coupling, dispersion term or vibrational energy. Each run's spin is collinear and fixed. Open shells with no net spin were tried only on dangling bonds in a covalent crystal, or where some moments had turned over by themselves. Holes on separate anions were mostly tried only with parallel spins, so their net spin is undecided.", "known_error": "Against 60 measured levels of pairs, most of them in Si and none a deep one in an oxide, this method's HSE06 missed by 0.09 eV on average and by at most 0.42, so close levels or spins may be in the wrong order, and 14 of the 60 came out metastable or at or beyond a band's edge. Against 18 measured binding energies HSE06 missed by 0.21 eV on average and by at most 0.74, nearly always binding too strongly. Other functionals' values weren't checked against measurements. Levels in wide-gap oxides and nitrides are probably less sure, since they move with the share of exact exchange. The large cell moved about 95% of r²SCAN's levels and bindings by 0.09 eV or less, though it tends to move a layered host's further. Searching 61 defects again, with three times the random moves, found a lower state in HSE06 for 5 of them, by 0.2 to 0.5 eV, and at 7 of 183 stable charges.", "definitions": "The two parts are nearest neighbours of their kinds of site, and an interstitial lies beside its partner or on an atom beside it. A binding energy is the separate parts' energy less the pair's, so it's positive where they attract. At a fixed charge the parts share it in the cheapest way that their counted states allow, which may leave a hole (h⁺) or an electron (e⁻) to the crystal. At a given Fermi level each has its own stable charge, and electrons come and go at that level. A neutral defect is the lowest of its neutral state and its charged ones with their carriers given to the crystal, at the band's edge or self-trapped. Each charge has the lowest sites, shape and spin that were found for it, so a level may join states on unlike sites. Levels are thermodynamic. Stable charges, structures and unlabelled values are HSE06's. A level at or just beyond an edge is of a localised state, and may lie inside the real gap, above all where HSE06's is too narrow. Another functional's values are for the same charges, from its own valence band, and may lie outside its own gap. They're left out where no such state was obtained in it, or its lowest isn't counted. A state isn't counted if a carrier has over 30% of its weight spread on the far half of the atoms, so shallow, hydrogen-like levels are missing, and such a donor or acceptor shows as charged across the gap. Nor is one in which the host breaks down at an extreme charge, by joining its anions with more holes than the parts bring or by further atoms leaving their sites, though most that have a milder charge's shape do count, as do most pairs with v_O at +2. Such states weren't searched in full. A state's energy is its cell's less the perfect cell's, with its electrons exchanged at the valence band's top and no reservoir for its atoms. Its nearest atoms are in Å from its middle. An atom's moment is the spin in its share of the cell, which can be a neighbour's dangling bond's. A small v is a vacancy.", "band_gap_eV": {"HSE06": 4.18, "PBE0": 4.9, "r2SCAN": 3.03}, "binding_energies": {"at_fixed_charge": [{"reaction": "Sn_Ga(+1) + Ti_Ga(+1) → Sn_Ga–Ti_Ga(+2)", "binding_eV": {"HSE06": -0.38, "PBE0": -0.38, "r2SCAN": -0.36, "r2SCAN_in_the_large_cell": -0.34}}, {"reaction": "Sn_Ga(+1) + Ti_Ga(0) → Sn_Ga–Ti_Ga(+1)", "binding_eV": {"HSE06": 0.01, "PBE0": 0.01, "r2SCAN": 0.02, "r2SCAN_in_the_large_cell": 0.02}}], "by_fermi_level_in_HSE06": [{"fermi_level": "the host's own trapped hole's", "reaction": "Sn_Ga(+1) + Ti_Ga(+1) → Sn_Ga–Ti_Ga(+2)", "binding_eV": {"HSE06": -0.38}}, {"fermi_level": "mid-gap", "reaction": "Sn_Ga(+1) + Ti_Ga(+1) → Sn_Ga–Ti_Ga(+2)", "binding_eV": {"HSE06": -0.38}}, {"fermi_level": "the conduction band's bottom", "reaction": "Sn_Ga(+1) + Ti_Ga(0) → Sn_Ga–Ti_Ga(+1)", "binding_eV": {"HSE06": 0.01}}], "between_neutral_defects_in_HSE06": {"binding_eV": {"HSE06": 0.01}, "with_their_carriers_in_the_crystal": ["Sn_Ga–Ti_Ga(+1)", "Sn_Ga(+1)"]}}, "stable_charges_in_HSE06": [2, 1], "charge_transition_levels": [{"transition": "(+2/+1)", "above_valence_band_eV": {"HSE06": 3.13, "PBE0": 3.51, "r2SCAN": 2.61, "r2SCAN_in_the_large_cell": 2.63}, "below_conduction_band_in_HSE06_eV": 1.05}], "parts_alone": {"Sn_Ga": {"stable_charges_in_HSE06": [1], "charge_transition_levels": []}, "Ti_Ga": {"stable_charges_in_HSE06": [1, 0], "charge_transition_levels": [{"transition": "(+1/0)", "above_valence_band_eV": {"HSE06": 3.52, "PBE0": 3.9, "r2SCAN": 2.99, "r2SCAN_in_the_large_cell": 2.99}, "below_conduction_band_in_HSE06_eV": 0.66}]}}, "states": [{"method": "HSE06", "charge": 2, "stable_for_fermi_levels_eV": [0.0, 3.13], "net_spin_μB": 0, "structure": "One Sn lies on a 6-fold site of Ga, with 6 O at 2.01 to 2.11 Å. One Ti lies on a 6-fold site of Ga, with 6 O at 1.84 to 2.16 Å. Those two atoms are 3.23 Å apart.", "energy_eV": {"HSE06": -968.227}, "of_which_Kumagai_Oba_correction_eV": 0.819, "nearest_atoms": ["Sn -0.90 -0.78 -1.09", "Ti 0.90 0.78 1.09", "O 0.55 2.22 2.17", "O 0.56 -0.73 2.14", "O 2.77 0.74 1.32", "O -2.88 -0.77 -1.45", "O -0.54 -2.36 -2.29", "O -0.55 0.81 -2.28", "O -1.04 0.75 0.36", "O 1.06 -0.75 -0.42", "O 1.01 2.22 -0.41", "O -1.03 -2.29 0.35"], "next_state_found": {"method": "HSE06", "higher_by_eV": {"HSE06": 0.07}, "net_spin_μB": 0, "structure": "One Sn lies on a 6-fold site of Ga, with 6 O at 2.01 to 2.10 Å. One Ti lies on a 6-fold site of Ga, with 6 O at 1.82 to 2.18 Å. Those two atoms are 3.17 Å apart."}}, {"method": "HSE06", "charge": 1, "stable_for_fermi_levels_eV": [3.13, 4.18], "net_spin_μB": 1, "structure": "One Sn lies on a 6-fold site of Ga, with 6 O at 2.01 to 2.09 Å. One Ti lies on a 6-fold site of Ga, with 6 O at 1.96 to 2.17 Å. Those two atoms are 3.13 Å apart. Its largest moments, in μB, are 0.89 on Ti.", "energy_eV": {"HSE06": -965.096}, "of_which_Kumagai_Oba_correction_eV": 0.259, "nearest_atoms": ["Sn 0.00 1.56 0.00", "Ti 0.00 -1.56 0.00", "O -1.93 -1.50 -0.35", "O 0.36 -3.10 -1.19", "O 0.37 0.02 -1.23", "O 0.35 3.14 -1.21", "O -1.98 1.54 -0.37", "O 1.92 -1.49 0.69", "O 1.96 1.55 0.67", "O -0.14 0.06 1.44", "O -0.15 3.09 1.42", "O -0.14 -3.10 1.42"]}, {"method": "HSE06", "charge": 0, "stable_for_fermi_levels_eV": null, "net_spin_μB": 2, "structure": "One Sn lies on a 4-fold site of Ga, with 4 O at 1.99 to 2.03 Å. One Ti lies on a 6-fold site of Ga, with 6 O at 1.96 to 2.13 Å. Those two atoms are 3.34 Å apart. Its largest moments, in μB, are 0.89 on Ti, 0.27 on Sn, 0.13 on O and 0.11 on O.", "energy_eV": {"HSE06": -959.713}, "of_which_Kumagai_Oba_correction_eV": 0}], "search": {"charges_tried": [0, 1, 2, 3], "r2SCAN_relaxations_in_the_small_cell": 237, "r2SCAN_relaxations_in_the_main_cell": 18, "HSE06_relaxations": 6}, "host_crystal": {"lattice": "relaxed in r²SCAN", "primitive_cell_Å": ["0.0000 3.0389 0.0000", "-1.3883 0.0000 5.6397", "6.1273 -1.5195 0.0024"], "atoms_Å": ["Ga 0.7000 0.0000 1.6630", "Ga 4.0390 1.5195 3.9792", "Ga 3.9246 0.0000 1.0480", "Ga 0.8144 1.5195 4.5941", "O 1.1667 0.0000 3.4363", "O 3.5723 1.5195 2.2059", "O 2.0360 0.0000 0.3591", "O 2.7030 1.5195 5.2830", "O 5.0319 0.0000 4.2674", "O -0.2929 1.5195 1.3748"], "static_permittivity_in_r2SCAN_xx_yy_zz": [10.2, 10.4, 12.2], "supercells": {"small": {"atoms": 80, "nearest_image_Å": 9.5}, "main": {"atoms": 170, "nearest_image_Å": 12.6, "matrix": [[-2, -2, -1], [-4, 1, 0], [1, -1, -2]], "k_point": [0.23, -0.188, -0.083]}, "large": {"atoms": 340, "nearest_image_Å": 16.3}}}, "notes_on_the_results": {"notes_with_values_in_HSE06_unless_they_name_another_method": ["In HSE06 the host traps a hole by itself, 0.24 eV from the band's edge, so a further one that a defect holds no more than 0.05 eV deeper isn't counted."]}, "run_times": ["search of many r²SCAN relaxations, four at a time, in the small cell, 8 runs (80 atoms): 839 to 1,809 s each on 16 vCPUs (AMD EPYC).", "r²SCAN relaxation, in the main cell, 19 runs: 52 to 303 s each on 8 vCPUs (AMD EPYC).", "HSE06 band edges, in the primitive cell (10 atoms): 16 s on 32 vCPUs (AMD EPYC).", "r²SCAN band edges, in the primitive cell, 2 runs (10 atoms): 4 to 44 s each on 32 vCPUs (AMD EPYC).", "HSE06 relaxation, in the main cell, 7 runs: 7 to 23 s each on one H100.", "r²SCAN relaxation, in the large cell: 58 s on 32 vCPUs (AMD EPYC).", "r²SCAN relaxation, in the large cell, 2 runs: 7 to 10 s each on one H100.", "PBE0 relaxation, in the main cell, 3 runs: 6 to 12 s each on one H100.", "PBE0 band edges, in the primitive cell (10 atoms): 13 s on 32 vCPUs (AMD EPYC)."]}